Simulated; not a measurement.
{"formula": "Ba5(BO3)3F", "space_group": "Pnma", "property": "band gap", "method": {"name": "HSE06, without phonons or spin–orbit coupling, but for the values that name the coupling", "program": "dft"}, "values": {"band_gap_eV": 5.68, "gap_type": "direct", "valence_top_at": "Γ", "conduction_bottom_at": "Γ", "least_direct_gap_eV": 5.68, "band_gap_with_spin_orbit_eV": 5.68}, "measured": ["Measured: optical gap 5.42 eV (orthorhombic, Sr5(BO3)3F type, single crystal, 80 K, optical absorption).", "Measured: optical gap 5.3 eV (orthorhombic, Sr5(BO3)3F type, single crystal, 300 K, optical absorption)."], "structure": {"cell": {"a": 7.634, "b": 14.835, "c": 10.304}, "sites": [["Ba", "4c", 0.2125, 0.25, 0.021], ["Ba", "8d", 0.0258, 0.6103, 0.2525], ["Ba", "8d", 0.2463, 0.1194, 0.3739], ["B", "4c", 0.2212, 0.25, 0.6145], ["B", "8d", 0.1986, 0.0403, 0.0602], ["O", "4c", 0.067, 0.25, 0.5452], ["O", "4c", 0.2194, 0.25, 0.7493], ["O", "4c", 0.3801, 0.25, 0.5507], ["O", "8d", 0.0919, 0.0892, 0.1429], ["O", "8d", 0.2211, 0.0374, 0.6048], ["O", "8d", 0.2252, 0.0681, 0.9332], ["F", "4c", 0.3958, 0.25, 0.2356]], "relaxed_in": "r²SCAN", "starting_structure": "a measured one from the Crystallography Open Database"}, "ground_state": {"method": "r²SCAN", "program": "dft", "energy_above_hull_meV_per_atom": 0, "band_gap_eV": 4.63, "magnetic_order": "none"}, "notes_on_the_results": {"notes": ["Spin–orbit coupling doesn't change the gap in r²SCAN on this structure, and so is taken not to change HSE06's."], "on_the_method": {"known_error": "In our tests on crystals other than halides to which it gave 4 to 6 eV, HSE06 missed 14 measured band gaps by 0.4 eV on average, nearly always too narrow, and 28 edges of absorption by as much, either way."}}, "run_times": {"this_property": ["HSE06 single point with band energies (72 atoms, 4 k-points, bands at 6 k-points): 91 s on 32 vCPUs (AMD EPYC).", "r²SCAN+SOC single point with band energies (72 atoms, 12 k-points, with a search for the band edges over many further k-points): 3.3 min on 16 vCPUs (AMD EPYC).", "Together these used 1.7 vCPU-hours.", "Of these, the runs added for a study of the band edges with spin–orbit coupling (methods run: r²SCAN+SOC) used 53 vCPU-minutes.", "A calculation may also rest on runs that weren't added for it."]}}